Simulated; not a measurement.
{"formula": "LaRuB2", "space_group": "Cmcm", "property": "orbital make-up of the electronic states", "method": {"name": "r²SCAN, with Löwdin's projections of the states", "program": "our DFT code", "known_error": "In our tests on 61 crystals, our DFT code and VASP agreed within 0.05 eV on a centre and 1 point on a share nine times in ten, but another choice of orbitals often changes a share by 10 to 60% of itself, and typically moves a centre by 0.1 eV, or by 0.3 for an early metal's d and 0.7 for a metal's p."}, "notes": ["Our DFT code projects the states on free atoms' orbitals, made orthogonal by Löwdin's method, and our own script averages over energy, so counts and shares are approximate.", "A shell's centre is the mean energy of the middle 80% of its filled states, over all its element's atoms, and its marks are the means around their 10% and 90% points. Its count includes its share of the bonds, so a formally empty shell has one too.", "Energies are from the Fermi level, and states are counted down to −12 eV, or −17 for La 5d and B 2p. A shell may have gaps between its marks, so its centre is a mean and needn't be a level. Weight in a distant band can pull a mark far out, and the centre too.", "Densities of states are of both spins, and are converged to about 5%, except beside narrow peaks and in dips. Those at the Fermi level are averaged over about 0.1 eV, so beside a steep edge they take in its tail.", "The rest of the states lies in shells that aren't named, such as most elements' outer s, or in no orbital, as between the atoms. Most metals' empty p shells aren't projected on, so their neighbours' counts and shares take in part of that weight.", "The d shell of La is wide enough to take in part of the neighbours' states, so its weight in the filled states and at the Fermi level can be too high.", "The f shell of La is empty in the free atom, so its count is mixed in from other states, and its weight in the filled states and at the Fermi level depends much on the projection."], "structure": {"cell": {"a": 3.206, "b": 12.943, "c": 5.561}, "sites": [["La", "4c", 0, 0.0759, 0.25], ["Ru", "4c", 0, 0.3372, 0.25], ["B", "8f", 0, 0.255, 0.5906]], "relaxed_in": "r²SCAN", "starting_structure": "a calculated one from the Alexandria database"}, "values": {"filled_shells": {"La 5d": {"electrons_per_atom": 2.2, "centre_eV": -2.02, "lower_mark_eV": -7.3, "upper_mark_eV": -0.4}, "La 4f": {"electrons_per_atom": 0.2, "centre_eV": -1.4, "lower_mark_eV": -4.8, "upper_mark_eV": -0.2}, "Ru 4d": {"electrons_per_atom": 7.1, "centre_eV": -2.89, "lower_mark_eV": -6.5, "upper_mark_eV": -0.8}, "B 2p": {"electrons_per_atom": 2.4, "centre_eV": -4.9, "lower_mark_eV": -9.5, "upper_mark_eV": -1.1}}, "states_at_the_fermi_level_per_eV_per_atom": 0.43, "mean_states_per_eV_per_atom_in_ranges_from_the_fermi_level": {"−1.5 to 0 eV": 0.68, "−0.3 to 0 eV": 0.53, "0 to 0.3 eV": 0.47, "0 to 1.5 eV": 0.4}, "shares_at_the_fermi_level_percent": {"Ru 4d": 43, "La 5d": 25, "B 2p": 15, "La 4f": 5, "the rest": 12}, "states_at_the_fermi_level_per_eV_per_atom_of_its_element": {"La 5d": 0.43, "La 4f": 0.088, "Ru 4d": 0.74, "B 2p": 0.13}}, "ground_state": {"method": "r²SCAN", "program": "our DFT code", "energy_above_hull_meV_per_atom": 120, "magnetic_order": "none"}, "notes_on_the_results": {"notes": ["Within 1.5 eV of the Fermi level the density of states, per eV and atom and averaged over about 0.1 eV, is highest (1.01) at −1.40 eV. It stays above half of that from −1.83 to −0.08 eV, which reaches beyond those 1.5 eV. Within 1.5 eV of the Fermi level it is lowest (0.12) at +0.65 eV."]}, "run_times": {"this_property": ["Our DFT code, r²SCAN single point with density of states (8 atoms, 847 k-points, 5,292-point k-mesh for the density of states): 56 s on 16 vCPUs (Intel Xeon)."]}}